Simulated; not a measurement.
{"title": "First ligand exchange, on amorphous Ta₂O₅ with 4.7 OH per nm²: Hf(NEtMe)₄ binds at O–H and loses NEtMe as HNEtMe", "sort": "first ligand exchange", "process": "Steps of this sort occur in a precursor's half-cycle of atomic layer deposition. These molecules and this surface are one of many combinations that were calculated for comparison, and need not be a working process.", "equation": "O–H* + Hf(NEtMe)₄ → O–Hf(NEtMe)₃* + HNEtMe", "notation": "A star marks what is bound to the surface. NEtMe is ethylmethylamido.", "surface": "amorphous Ta₂O₅ with 4.7 OH per nm²", "molecules": ["Hf(NEtMe)₄, tetrakis(ethylmethylamido)hafnium (TEMAH)", "HNEtMe, ethylmethylamine"], "series": [{"series": "on several surfaces: Hf(NEtMe)₄ binds at X–H and loses NEtMe as HNEtMe", "what_changes": "the surface", "here": "amorphous Ta₂O₅ with 4.7 OH per nm²"}, {"series": "on amorphous Ta₂O₅ with 4.7 OH per nm²: M(NEtMe)₄ binds at O–H and loses NEtMe as HNEtMe", "what_changes": "the central atom M", "here": "Hf"}, {"series": "on amorphous Ta₂O₅ with 4.7 OH per nm²: HfL₄ binds at O–H and loses L as HL", "what_changes": "the ligand L", "here": "NEtMe"}, {"series": "on amorphous Ta₂O₅ with 4.7 OH per nm²: Hf(NEtMe)₄ loses one NEtMe after another, the first as it arrives from the gas", "what_changes": "the number of ligands already lost", "here": 0}], "method": {"slab": "The slab was cut from a glass that the learned potential PET-MAD-S 1.6 quenched from the melt, and that r²SCAN+rVV10 relaxed to zero stress. Its lower part is held, and carries three split water molecules. That potential placed the water, and annealed the slab, and r²SCAN+rVV10 then chose among several forms. This is one patch of 1.3 nm² of one glass, whose sites differ from each other and from other patches'. For this record DFT relaxed all but the 49 held atoms of the slab's 102 (Ta₂₄H₁₂O₆₆), in a periodic cell of 11.13 by 11.42 Å at 92° (1.27 nm²) that is 30 Å high. Any DFT that went into making the slab beforehand, as for its lattice constants, was done in our DFT code, another plane-wave PAW code.", "dft": "Plane-wave PAW DFT in VASP 6.6.1, with a cutoff of 500 eV, the Γ point alone, Gaussian smearing of 0.01 eV and a dipole correction. Each gas is one molecule in a box, at the same cutoff. The PAW datasets are VASP's C_GW_new, H_GW, Hf_sv_GW, N_GW_new, O_GW_new and Ta_sv_GW, whose projectors are applied in real space on slabs. Structures were converged on r²SCAN+rVV10's own forces, to 0.03 eV/Å unless a doubt says otherwise, by our optimiser, in which a learned potential only chooses the next point. Each energy is then a single point from a fresh start, with its total moment held at a whole number. Where a closed shell on a slab had orbitals that polarise easily, or a narrow gap, a start with opposed moments was tried too, and a triplet if that won, if the gap was narrow or, in r²SCAN+rVV10, if one atom had filled and empty levels close together. A molecule with a small gap was tried at other total moments. Other methods began from r²SCAN+rVV10's moments, and on a slab kept an open shell's total. The lowest state is given, and that search can miss a lower one. The values in HSE06-D3(BJ), rev-vdW-DF2 and RPBE are such single points on r²SCAN+rVV10's structures, and not those methods' own minima or saddles. RPBE has no dispersion term, so can put a state that dispersion binds, as it does a large adsorbed molecule, far too high. Short launches in RPBE start each run, seed its spins, and print the charges of r²SCAN+rVV10's orbitals, which they then hold still. Their energies and forces, of which VASP can warn, aren't used.", "search": "Paths were searched with the potential PET-MAD (PET-MAD-S 1.6, learned from r²SCAN without spin), with D3(BJ) added. From 32 choices of reacting atoms it relaxed 288 poses with the bonds half made, tried to climb from 34 of them to saddles, and drove the bonds from 20 other starts, and found 36 paths, repeats included. The choices were of these sorts: at an OH bonded to one Ta, with that group's own hydrogen; at an OH bonded to two Ta, with that group's own hydrogen; at an OH bonded to one Ta, with the proton of a neighbour, an OH bonded to one Ta; at an OH bonded to one Ta, with the proton of a neighbour, an OH bonded to two Ta; at an OH bonded to two Ta, with the proton of a neighbour, an OH bonded to one Ta; at an OH bonded to two Ta, with that group's own hydrogen, from a start that also touches an O atom bonded to two Ta; at an OH bonded to two Ta, with that group's own hydrogen, from a start that also touches an OH bonded to one Ta; at an OH bonded to one Ta, with that group's own hydrogen, from a start that also touches an OH bonded to two Ta; and 1 more. A second learned potential made 192 further searches for saddles and relaxed 200 poses of the adsorbed gas. 2 of the lowest paths were then tried in DFT. A lower path, or another reaction altogether, may exist. Any barrier between the gas and the path's start wasn't searched for in DFT."}, "known_errors": ["This sort of step missed our check against measurements. Against 4 measured apparent activation energies, of silanes with silica's OH and of water with Al–CH₃, with zero-point terms added, r²SCAN+rVV10 was off by 0.27 eV on average (31% of their mean size), and too low in 2. On the same structures the error was 0.26 eV (30%) in HSE06-D3(BJ), 0.28 eV (33%) in rev-vdW-DF2, 0.48 eV (56%) in RPBE. Of 5 differences over 0.3 eV between those cases, r²SCAN+rVV10 had the right sign in 3, and was off by 0.45 eV (55%) on average. One reference was measured in supercritical CO₂, and one is our slope through two measured rates. No barrier of a metal precursor, or on a nitride, was checked. As a rough test of energies, one molecule's ligand exchanges in r²SCAN+rVV10 released this share of a whole cycle's measured heat, which includes the film's condensation: 72% for Al₂O₃. These checks, and any counts of repeated searches, are from calculations in our DFT code, another code. On our DFT code's structures for 81 cases, VASP's barriers and energies differed from that code's by a mean 0.016 eV in r²SCAN+rVV10 (1.4% of their mean size), by 0.009 eV or less in HSE06-D3(BJ) and RPBE (under 1%), and by 0.031 eV in rev-vdW-DF2 (3%). In the 38 quickest of 64 cases that were repeated whole, r²SCAN+rVV10's values differed by a median 0.013 eV (1%). But three of those searches ended with another path or site, and had values up to fourfold, or 1.5 eV, apart.", "In 97 random steps of this kind, searched with one potential, a second search with twice the tries found a path more than 0.1 eV lower, or one with no barrier, in 16, where barriers averaged 0.9 eV. Three slower ones hadn't ended, and neither search can find a mechanism that wasn't among its routes.", "In our DFT code, a finer k-mesh moved barriers and reaction energies by under 0.01 eV on average (under 1%), and by 0.17 eV at most.", "Energies are electronic ones, extrapolated to no smearing, with no zero-point, thermal or entropy terms and no spin–orbit coupling. They hold for this slab and coverage, and the slab's size wasn't varied for this case."], "reacting_bonds": {"site_and_mechanism": "at an OH bonded to one Ta, with that group's own hydrogen", "bonds_to_form": ["H101–N106", "Hf103–O100"], "bonds_to_break": ["O100–H101"], "bonds_free_to_break_or_stay": ["Hf103–N106"]}, "outcome": "No barrier was found along this path. DFT followed it downhill to the reacted state. It starts 0.26 eV below the reactants apart, with the gas's nearest atom 2.4 Å from one of the surface's. The path's largest rise is from the path's end to the products apart.", "values": [{"quantity": "barrier from the path's start to its end", "definition": "No saddle was found, in r²SCAN+rVV10. The other methods didn't test that.", "eV": {"r²SCAN+rVV10": 0.0}}, {"quantity": "largest rise", "definition": "Each method's own largest rise from one state to a later one, between the reactants and the products, among the states that it calculated. In r²SCAN+rVV10 it's from the path's end to the products apart.", "eV": {"r²SCAN+rVV10": 0.9, "HSE06-D3(BJ)": 0.76, "rev-vdW-DF2": 0.73, "RPBE": 0.18}, "agreement": "The slab's 3 methods with dispersion span 0.17 eV, or 19% of r²SCAN+rVV10's value."}, {"quantity": "reaction energy", "definition": "The energy of the products apart less that of the reactants apart. It's negative where the step releases energy. The surface after was relaxed from this path's end, and may not be in its lowest form.", "eV": {"r²SCAN+rVV10": -2.26, "HSE06-D3(BJ)": -2.52, "rev-vdW-DF2": -2.03, "RPBE": -0.75}, "agreement": "The slab's 3 methods with dispersion agree on the sign, and span 0.49 eV, or 22% of r²SCAN+rVV10's value. RPBE, without dispersion, has the same sign as r²SCAN+rVV10."}, {"quantity": "reaction energy to the lowest product found", "definition": "The same equation's energy, to the lowest product of a separate search over sites and conformers, which a learned potential proposed and DFT relaxed. No path to that product was calculated. This case's series take this value. Its route or site, before it relaxed: at an OH bonded to one Ta, with the proton of a neighbour, an OH bonded to two Ta. In it O84 is bonded to Ta83, Ta77 and Hf103; O100 is bonded to H101, Ta83 and Hf103; Hf103 is bonded to N106, N130, N142, O100 and O84. It's the lower of the two in r²SCAN+rVV10, but in HSE06-D3(BJ) the product of the plain reaction energy lies lower.", "eV": {"r²SCAN+rVV10": -2.42, "HSE06-D3(BJ)": -2.48, "rev-vdW-DF2": -2.19, "RPBE": -0.77}, "agreement": "The slab's 3 methods with dispersion agree on the sign, and span 0.29 eV, or 12% of r²SCAN+rVV10's value. RPBE, without dispersion, has the same sign as r²SCAN+rVV10."}, {"quantity": "reaction energy before anything leaves", "definition": "The energy of the path's end less that of the reactants apart.", "eV": {"r²SCAN+rVV10": -3.16, "HSE06-D3(BJ)": -3.28, "rev-vdW-DF2": -2.77, "RPBE": 0.18}, "agreement": "The slab's 3 methods with dispersion agree on the sign, and span 0.51 eV, or 16% of r²SCAN+rVV10's value. RPBE, without dispersion, has the opposite sign to r²SCAN+rVV10."}, {"quantity": "desorption energy of what leaves", "definition": "The energy of the products apart less that of the path's end. It includes the surface's relaxation afterwards, and no barrier to it was searched for.", "eV": {"r²SCAN+rVV10": 0.9, "HSE06-D3(BJ)": 0.76, "rev-vdW-DF2": 0.73, "RPBE": -0.94}, "agreement": "The slab's 3 methods with dispersion agree on the sign, and span 0.17 eV, or 19% of r²SCAN+rVV10's value. RPBE, without dispersion, has the opposite sign to r²SCAN+rVV10."}], "notes": ["DFT's first path had no barrier, and ended on the surface, before anything left, at -2.78 eV from the reactants apart in r²SCAN+rVV10. It then tried the proposed paths whose products the potential put lower. This record gives the second path. The first's last energy is -1.92 eV.", "HSE06-D3(BJ)'s exact exchange is on VASP's coarser grid (PRECFOCK = Fast). "], "states": {"about": "All of these are r²SCAN+rVV10's, unless a key names another method. An atom's number is its place in the cell, and a bonded neighbour is any atom within about 1.3 times the sum of the covalent radii, which at a saddle can be a mere contact. Energies count from the surface before the step, with any arriving gas far away. Stiff vibrations are the harmonic ones above 1300 cm⁻¹, of the atoms around the reacting bonds alone. A slab's gap and edges are those of the whole thin slab at its k-points, surface states and underside included, so they aren't the material's own. Where a molecule has no bound empty level, its LUMO is a state of its box. The dipole is the whole cell's, and is positive where its positive end is on top. Bader's charges are from VASP's smooth valence density, in basins that critic2 found, and in tests lay up to 0.23 e from those of our DFT code (about 6% of Si's, and 10% of H's). ", "in_order": [{"state": "the surface before the step", "is": "a minimum", "lengths_Å": {"O100–H101": 0.98}, "stiff_vibrations_per_cm": [3485], "bonded_neighbours_Å": {"O100": "H101 0.98, Ta83 1.90", "H101": "O100 0.98"}, "bader_charges_e": {"O100": -1.24, "H101": 0.69}, "gap_eV": {"r²SCAN+rVV10": 3.73, "HSE06-D3(BJ)": 4.8}, "band_edges_from_the_vacuum_eV": {"r²SCAN+rVV10": {"highest_filled": -6.64, "lowest_empty": -2.91}, "HSE06-D3(BJ)": {"highest_filled": -7.41, "lowest_empty": -2.61}}, "dipole_e_Å": 0.36}, {"state": "the arriving gas", "is": "a molecule of HfC₁₂H₃₂N₄", "lengths_Å": {"Hf103–N106": 2.04}, "bonded_neighbours_Å": {"Hf103": "N118 2.03, N106 2.04, N142 2.05, N130 2.05", "N106": "C107 1.45, C105 1.45, Hf103 2.04"}, "bader_charges_e": {"Hf103": 2.32, "N106": -1.31}, "homo_lumo_gap_eV": {"r²SCAN+rVV10": 4.3, "HSE06-D3(BJ)": 4.78}}, {"state": "the path's start", "is": "no minimum, but the point from which DFT's free relaxation began, as the potential's search placed it", "energy_eV": -0.26, "lengths_Å": {"H101–N106": 3.7, "Hf103–O100": 4.6, "O100–H101": 0.97, "Hf103–N106": 2.05}}, {"state": "the path's end", "is": "a minimum", "energy_eV": -3.16, "lengths_Å": {"H101–N106": 1.02, "Hf103–O100": 2.15, "O100–H101": 2.49, "Hf103–N106": 2.47}, "bonded_neighbours_Å": {"O100": "Ta83 1.83, Hf103 2.15", "H101": "N106 1.02", "Hf103": "N118 2.08, N130 2.08, N142 2.12, N106 2.47, O100 2.15, O97 2.32", "N106": "H101 1.02, C107 1.47, C105 1.48, Hf103 2.47"}, "bader_charges_e": {"O100": -1.16, "H101": 0.46, "Hf103": 2.48, "N106": -1.2}, "gap_eV": {"r²SCAN+rVV10": 1.42, "HSE06-D3(BJ)": 2.24}, "dipole_e_Å": 0.2, "other_bonds_since_the_reactants": "O97–Hf103 formed"}, {"state": "the surface after the step", "is": "a minimum", "lengths_Å": {"Hf103–O100": 2.12}, "bonded_neighbours_Å": {"O100": "Ta83 1.83, Hf103 2.12", "Hf103": "N118 2.04, N130 2.07, N142 2.10, O100 2.12, O97 2.18"}, "bader_charges_e": {"O100": -1.16, "Hf103": 2.46}, "gap_eV": {"r²SCAN+rVV10": 1.4, "HSE06-D3(BJ)": 2.24}, "band_edges_from_the_vacuum_eV": {"r²SCAN+rVV10": {"highest_filled": -4.69, "lowest_empty": -3.29}, "HSE06-D3(BJ)": {"highest_filled": -5.28, "lowest_empty": -3.04}}, "dipole_e_Å": 0.09, "other_bonds_since_the_reactants": "O97–Hf103 formed"}, {"state": "the leaving gas", "is": "a molecule of C₃H₉N", "lengths_Å": {"H101–N106": 1.02}, "bonded_neighbours_Å": {"H101": "N106 1.02", "N106": "H101 1.02, C107 1.45, C105 1.46"}, "bader_charges_e": {"H101": 0.4, "N106": -1.16}, "homo_lumo_gap_eV": {"r²SCAN+rVV10": 5.1, "HSE06-D3(BJ)": 5.57}}]}, "structures": {"about": "Positions in Å of the reacting groups and the atoms that hold them, with the vacuum along +z. The slab is periodic in its plane, so two bonded atoms may be printed a cell apart. The minima and saddles are r²SCAN+rVV10's.", "the path's start": "Ta83 3.98 8.57 15.14; O97 2.50 5.12 15.70; O100 3.41 7.86 16.83; H101 3.10 6.95 16.93; Hf103 2.12 5.79 20.73; C104 5.33 8.48 20.39; C105 4.46 7.48 21.15; N106 4.09 6.27 20.43; C107 5.23 5.41 20.14; H108 6.33 8.08 20.19; H109 4.86 8.74 19.43; H110 5.45 9.38 21.00; H111 3.54 8.00 21.45; H112 4.98 7.23 22.09; H113 4.93 4.58 19.51; H114 6.04 5.95 19.63; H115 5.67 4.99 21.07; C116 1.42 8.57 23.62; C117 0.78 7.25 23.21; N118 1.72 6.29 22.65; C119 2.64 5.72 23.61; H120 1.91 9.05 22.77; H121 2.17 8.44 24.40; H122 0.66 9.26 24.00; H123 0.27 6.80 24.08; H124 0.01 7.45 22.46; H125 3.28 6.46 24.10; H126 3.31 5.00 23.12; H127 2.10 5.16 24.40; C128 0.21 9.34 19.80; C129 0.84 8.18 19.02; N130 0.75 6.91 19.71; C131 -0.61 6.42 19.87; H132 0.67 9.43 20.79; H133 -0.86 9.20 19.94; H134 0.36 10.29 19.27; H135 0.37 8.11 18.03; H136 1.90 8.40 18.83; H137 -0.61 5.37 20.17; H138 -1.18 6.48 18.92; H139 -1.18 6.97 20.64; C140 2.84 1.93 19.36; C141 1.80 3.05 19.39; N142 1.76 3.78 20.65; C143 1.28 2.96 21.75; H144 2.79 1.37 18.42; H145 2.67 1.22 20.17; H146 3.86 2.33 19.46; H147 0.81 2.61 19.20; H148 1.99 3.76 18.57; H149 1.99 2.16 22.03; H150 0.33 2.46 21.48; H151 1.10 3.57 22.63", "the path's end": "Ta83 3.95 8.53 15.23; O97 2.48 5.33 15.82; O100 3.24 7.87 16.78; H101 4.79 5.93 16.97; Hf103 2.20 6.35 17.88; C104 6.85 6.89 18.38; C105 5.37 6.78 18.72; N106 4.60 5.77 17.96; C107 5.00 4.39 18.27; H108 7.40 5.99 18.64; H109 7.02 7.10 17.32; H110 7.29 7.71 18.95; H111 4.87 7.74 18.55; H112 5.26 6.55 19.77; H113 4.56 3.71 17.53; H114 6.09 4.25 18.27; H115 4.62 4.11 19.26; C116 2.93 9.35 20.14; C117 1.95 8.20 20.39; N118 2.43 6.92 19.87; C119 3.11 6.19 20.92; H120 3.06 9.50 19.07; H121 3.91 9.12 20.58; H122 2.57 10.28 20.59; H123 1.75 8.11 21.47; H124 1.00 8.45 19.91; H125 3.95 6.76 21.37; H126 3.52 5.24 20.56; H127 2.43 5.95 21.76; C128 -0.20 9.97 17.85; C129 0.35 8.83 17.00; N130 0.52 7.55 17.66; C131 -0.75 7.05 18.15; H132 0.48 10.23 18.67; H133 -1.17 9.73 18.29; H134 -0.32 10.87 17.22; H135 -0.32 8.71 16.13; H136 1.32 9.14 16.59; H137 -0.61 6.07 18.63; H138 -1.49 6.95 17.32; H139 -1.22 7.70 18.90; C140 1.85 2.29 17.05; C141 0.86 3.44 17.30; N142 1.31 4.46 18.25; C143 0.99 4.02 19.60; H144 1.39 1.54 16.40; H145 2.13 1.80 17.99; H146 2.78 2.63 16.57; H147 -0.07 2.99 17.68; H148 0.59 3.90 16.34; H149 1.56 3.12 19.90; H150 -0.07 3.75 19.68; H151 1.19 4.80 20.32"}, "run_times": ["search for the step's paths with the learned potential PET-MAD and D3(BJ) (151 atoms): 11,252 s on 16 vCPUs (AMD EPYC).", "first guesses at the step's saddles with the learned potential PET-MAD and D3(BJ) (151 atoms): 1,049 s on 16 vCPUs (AMD EPYC).", "searches for saddles and their ends with a learned potential, and not DFT, 3 runs (151 atoms): 42 to 463 s each on one shared H100.", "turning groups about their bonds, with no energies: 5 s on 4 vCPUs (AMD EPYC).", "relaxations with a learned potential, and not DFT, 2 runs (138 to 151 atoms): 50 to 66 s each on one shared H100.", "checks of the proposed structures with the learned potential PET-MAD and D3(BJ), 2 runs (151 atoms): 172 to 534 s each on 8 vCPUs (AMD EPYC, Intel Xeon).", "r²SCAN+rVV10 relaxation in VASP, with the learned potential PET-MAD choosing the steps, 20 runs (102 to 151 atoms): 678 to 11,639 s each on 32 vCPUs (AMD EPYC, Intel Xeon).", "r²SCAN+rVV10 single point in VASP, after a rough start in RPBE, 24 runs (102 to 151 atoms): 314 to 1,120 s each on 32 vCPUs (AMD EPYC, Intel Xeon).", "r²SCAN+rVV10 relaxation of a molecule in VASP, with the learned potential PET-MAD choosing the steps, 6 runs (13 to 49 atoms): 143 to 3,867 s each on 8 vCPUs (AMD EPYC, Intel Xeon).", "r²SCAN+rVV10 single point of a molecule in VASP, after a rough start in RPBE, 4 runs (13 to 49 atoms): 121 to 405 s each on 8 vCPUs (AMD EPYC, Intel Xeon).", "r²SCAN+rVV10 search for saddles and their ends in VASP, with the learned potential PET-MAD choosing the steps, 2 runs (151 atoms): 5,886 to 40,326 s each on 32 vCPUs (AMD EPYC).", "search for the lowest product with the learned potential PET-MAD and D3(BJ) (151 atoms): 957 s on 16 vCPUs (AMD EPYC).", "relaxations with the learned potential PET-MAD and D3(BJ) (138 atoms): 191 s on 16 vCPUs (Intel Xeon).", "rev-vdW-DF2 single point in VASP, after a rough start in RPBE, 8 runs (102 to 151 atoms): 363 to 1,080 s each on 16 vCPUs (AMD EPYC, Intel Xeon).", "RPBE single point in VASP, after a rough start in RPBE, 8 runs (102 to 151 atoms): 282 to 803 s each on 16 vCPUs (AMD EPYC, Intel Xeon).", "HSE06-D3(BJ) single point in VASP, after a rough start in RPBE, 8 runs (102 to 151 atoms): 1,138 to 3,254 s each on 32 vCPUs (AMD EPYC, Intel Xeon).", "rev-vdW-DF2 single point of a molecule in VASP, after a rough start in RPBE, 3 runs (13 to 49 atoms): 56 to 6,478 s each on 8 vCPUs (AMD EPYC, Intel Xeon).", "RPBE single point of a molecule in VASP, after a rough start in RPBE, 3 runs (13 to 49 atoms): 31 to 4,252 s each on 8 vCPUs (AMD EPYC).", "HSE06-D3(BJ) single point of a molecule in VASP, after a rough start in RPBE, 3 runs (13 to 49 atoms): 47 to 342 s each on 8 vCPUs (AMD EPYC, Intel Xeon).", "r²SCAN+rVV10 force constants by finite differences in VASP, 6 runs (102 to 151 atoms): 1,853 to 11,007 s each on 32 vCPUs (AMD EPYC, Intel Xeon).", "r²SCAN+rVV10 force constants by finite differences in VASP, 3 runs (13 to 49 atoms): 2,084 to 17,228 s each on 8 vCPUs (AMD EPYC)."]}